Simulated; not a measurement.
{"formula": "Sr2IrSbN", "space_group": "P4/mmm", "property": "Bader charges", "method": {"name": "r²SCAN+rVV10, with Bader's analysis of the density", "program": "our DFT code", "known_error": "In our tests on over 100 crystals, our DFT code's and VASP's mean charges of an element differed by 0.01 e in the median, and by about 0.3 e at most, in perchlorates, where our DFT code's match a calculation with all the electrons."}, "notes": ["A Bader charge is not an oxidation state: in a salt it's usually smaller, and in an alloy it also counts how the atoms share the space.", "Our own script averages the atoms' charges, and gives any maximum of the density on a bond between two like atoms of a non-metal or metalloid to those atoms.", "Electrons between the atoms, as in an electride, count as an atom's unless the density has a maximum there.", "The values leave out spin–orbit coupling."], "values": {"mean_charges_e": {"Sr": 1.42, "Ir": -0.19, "Sb": -1.36, "N": -1.29}, "mean_basin_volumes_Å3": {"Sr": 19.0, "Ir": 27.6, "Sb": 41.8, "N": 13.3}}, "structure": {"cell": {"a": 5.707, "c": 3.702}, "sites": [["Sr", "2e", 0, 0.5, 0.5], ["Ir", "1a", 0, 0, 0], ["Sb", "1c", 0.5, 0.5, 0], ["N", "1b", 0, 0, 0.5]], "relaxed_in": "r²SCAN+rVV10", "starting_structure": "a calculated one from the Alexandria database"}, "ground_state": {"method": "r²SCAN+rVV10", "program": "our DFT code", "energy_above_hull_meV_per_atom": 76, "magnetic_order": "none"}, "run_times": {"this_property": ["Our DFT code, r²SCAN+rVV10 single point with Bader charges (5 atoms, 720 k-points): 26 s on 4 vCPUs (Intel Xeon)."]}}